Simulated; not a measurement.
{"formula": "TlCuSbBr6", "space_group": "C2", "property": "magnetic ground state among collinear orders", "method": {"name": "r²SCAN+U+rVV10 (U = 3 eV on Cu)", "program": "dft", "known_error": "It can choose the wrong order, or give one to a crystal that really has none, and on three antiferromagnets of divalent Cu in our tests, r²SCAN with a U made the strongest coupling 1.3 to 1.9 times the measured one. Its competing phases and elements may have used any of our builds. Put on one zero, their energies agreed within 0.13 meV per atom in nine of ten, but about one magnetic run in fifty ended in another state."}, "notes": ["The moments are spins alone, and a site's is that within a sphere whose radius is about 0.4 of its atom's shortest bond.", "A label such as Br1 counts that element's sites, in the structure's order.", "The values with spin–orbit coupling rest on a further run, with no atom moved and the spins started along c. All the others leave it out.", "In our tests on five chlorides and bromides, the gap in r²SCAN with a U was up to 1.5 eV too narrow.", "Where Cu is beyond divalent, the gap and the moments can be false: r²SCAN with a U gave both to LaCuO₃, whose films are paramagnetic metals (Wang et al., arXiv:2504.07369, 2025)."], "caution": "Some of these results are doubtful; see the notes after them.", "structure": {"cell": {"a": 7.25, "b": 11.826, "c": 6.898, "beta": 95.3}, "sites": [["Tl", "2a", 0, 0, 0], ["Cu", "2b", 0, 0.6801, 0.5], ["Sb", "2b", 0, 0.3371, 0.5], ["Br", "4c", 0.1242, 0.5367, 0.7309], ["Br", "4c", 0.1814, 0.1948, 0.7535], ["Br", "4c", 0.175, 0.8264, 0.6967]], "relaxed_in": "r²SCAN+U+rVV10 (U = 3 eV on Cu)", "starting_structure": "a calculated one from the Alexandria database"}, "values": {"magnetic_order": "antiferromagnetic", "kind_of_order_is_decided_in_this_method": true, "net_moment_μB_per_formula_unit": 0.0, "site_moments_μB": {"Cu": [0.46, -0.46], "Br1": [0.08, -0.08], "Br3": [0.07, -0.07]}, "with_spin_orbit": {"sizes_of_spin_moments_μB": {"Cu": 0.46}}, "without_it_on_the_same_k_points": {"sizes_of_spin_moments_μB": {"Cu": 0.46}}, "list_of_orders": [{"order": "the ground state's order (spins opposed in all of the Cu–Cu pairs at 6.90 Å and none at 6.94 Å)", "energy_meV_per_magnetic_atom": -3.8}, {"order": "spins opposed in none of the Cu–Cu pairs at 6.90 Å and half at 6.94 Å", "energy_meV_per_magnetic_atom": -3.7}, {"order": "spins opposed in all of the Cu–Cu pairs at 6.90 Å and all at 6.94 Å", "energy_meV_per_magnetic_atom": -3.3}, {"order": "parallel spins", "energy_meV_per_magnetic_atom": 0}]}, "ground_state": {"method": "r²SCAN+U+rVV10", "program": "dft", "energy_above_hull_meV_per_atom": 60}, "notes_on_the_results": {"notes": ["By their coarse meshes of k-points, the list's energies can be several meV off.", "Spins are opposed in all of the Cu–Cu pairs at 6.90 Å and in none at 6.94 Å. The spins form alternating (001) layers, 6.9 Å apart. With its spins parallel, the net moment is 1.00 μB per formula unit, which counts the spin outside the spheres too.", "This is the lowest state found from seven collinear starts. The list's distances and energies, per Cu, are from rougher runs with fewer k-points, on the structure relaxed from parallel spins. With the two compared states relaxed and with the full k-points, this state lies 4.0 meV per Cu below parallel spins. The list leaves out further states, from +1.2 up.", "The electrons with a U may settle in several states, and this is the lowest that a search found in this cell."]}}